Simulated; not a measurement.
{"formula": "Ba2AuO2Br", "space_group": "R-3m", "property": "band gap under pressure", "method": {"name": "r²SCAN+rVV10, from cells of slightly less and more volume with the shape and atoms relaxed, at 0 K", "program": "dft", "known_error": "In our tests of r²SCAN on nine mostly stiff crystals without moments, the gap's dE/d ln V was on average 1.0 eV from the measured one and its dE/dP 7 meV per GPa, though a soft crystal's error per GPa can be many times that."}, "notes": ["The slopes leave out spin–orbit coupling, which can change them.", "The remaining notes are on the crystal's structure and ground state.", "In our tests on compounds of Rh, Ir, Pd, Pt or Au with oxygen or a halogen, the gap in r²SCAN+rVV10 was typically 30 to 50% narrower than HSE06's, which may itself be too wide.", "With spin–orbit coupling a gap in r²SCAN+rVV10 is usually too narrow, so it needn't be nearer the real one than the gap without."], "caution": "Some of these results are doubtful; see the notes after them.", "structure": {"cell": {"a": 4.317, "c": 29.646}, "sites": [["Ba", "6c", 0, 0, 0.2462], ["Au", "3a", 0, 0, 0], ["O", "6c", 0, 0, 0.0674], ["Br", "3b", 0, 0, 0.5]], "relaxed_in": "r²SCAN+rVV10", "starting_structure": "a calculated one, made by putting other elements into a structure from the Materials Project or the Crystallography Open Database and relaxing it with the learned potential PET-OMat"}, "values": {"gap_slope_with_pressure_meV_per_GPa": -20.8, "gap_slope_with_log_volume_eV": 0.98, "least_direct_gap_slope_with_log_volume_eV": 0.98, "hydrostatic_bulk_modulus_GPa": 47.4}, "ground_state": {"method": "r²SCAN+rVV10", "program": "dft", "energy_above_hull_meV_per_atom": 10, "band_gap_eV": 2.5, "band_gap_with_spin_orbit_eV": 2.38, "magnetic_order": "none"}, "notes_on_the_results": {"notes": ["With 2% less and more volume (steps of 0.02 in ln V), and the shape and atoms relaxed, the pressure changes by +0.99 and −0.90 GPa, which is a bulk modulus of 47.4 GPa. Each 1% of volume changes a by 0.29% and c by 0.41%.", "The r²SCAN+rVV10 gap changes by −21 meV when squeezed and by +18 meV when stretched, so dE/d ln V is 0.98 eV and dE/dP is −20.8 meV per GPa.", "The gap stays direct, so the least direct gap has nearly the same slope.", "A slope of under 1 eV in the volume is within the method's error, so even its sign is unsure."]}, "run_times": {"this_property": ["r²SCAN+rVV10 relaxation in a fixed cell, 5 runs (6 atoms, 338 k-points): from 4 s (1 step) to 13 s (4 steps) on 16 vCPUs, summing to 41 s.", "r²SCAN+rVV10 single point with band energies, 3 runs (6 atoms, 64 k-points, bands at 35 k-points): 9 to 12 s each on 4 vCPUs (Intel Xeon), summing to 33 s.", "Together these used 13 vCPU-minutes."]}}